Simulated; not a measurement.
{"material": "I4/mcm CuAl₂(211) on Pm-3m LaZn(100)", "family": "joints between two conductors", "design": {"substrate": "LaZn", "film": "CuAl2", "fit": 1}, "method": "One abrupt interface between two stoichiometric slabs in vacuum, at 0 K, with the film strained to the substrate. Indices are on the axes of each space group's standard setting. Each crystal was relaxed beforehand in r²SCAN+rVV10 in VASP. The learned potential PET-MAD ranked its faces and endings, and with D3 chose the arrangement, and but for magnetic metals and some other magnets set the film's thinning and inner displacements and each slab's far face, which DFT holds as they are. r²SCAN+rVV10 in our DFT code (PAW, 480 eV, dipole correction) relaxed up to 6 Å on each side of the interface, and the same atoms of each slab alone, for up to three pairs of endings. The values are those of the pair with the highest work of separation less the cost of its two cuts, which is the potential's less what the bare slabs gain in DFT.", "check_against_measurements": {"summary": "The works were compared with published values for 30 pairs. The 6 pairs of solid elements, whose values rest on estimated surface energies, were 0.27 J/m² off (root mean square), but the 24 of a metal on a carbide, nitride or boride, mostly measured as liquid drops and then raised by 28% (the median by which the solid metals' calculated surface energies exceed their liquids' measured surface tensions), were 1.3 J/m² too high on average, and their differences hardly beat predicting none (1.15 against 1.26 J/m²). The work functions of 41 faces, nearly all of elements, were 0.31 eV off, and 0.11 eV too low on average. Works between other compounds, and the distance, are unchecked. About a fifth of the library was added after this comparison: most of its magnets, ordered alloys and semimetals, every crystal of over 24 atoms, and those with Pr, Nd or a noble gas.", "properties": {"work of separation": {"bar": "missed, with an error in a change of 1.18 J/m², against a bar of 0.45 and 1.44 for predicting no change", "least_change_taken_as_resolved": "1.45 J/m²"}, "contact potential": {"bar": "missed, with an error in a change of 0.41 eV, against a bar of 0.30 and 0.82 for predicting no change", "least_change_taken_as_resolved": "0.45 eV"}}}, "warnings": ["Nothing tests how far the two crystals would react in time, or whether this interface could be grown. Other faces, endings or oxygen contents can give very different values."], "substrate": {"formula": "LaZn", "space_group": "Pm-3m", "lattice_lengths_A": [3.736, 3.736, 3.736], "face": "(100)", "cells_in_the_ending": 1, "outer_planes_before_relaxing": "Zn, La at 1.9 Å", "on_the_relaxed_bare_face": "each element's outermost atom lies at a depth of 0.0 Å for Zn and 1.2 Å for La", "bare_work_function_eV": 4.06}, "film": {"formula": "CuAl2", "space_group": "I4/mcm", "lattice_lengths_A": [5.99, 5.99, 4.791], "face": "(211)", "cells_in_the_ending": 1, "outer_planes_before_relaxing": "CuAl, Al₂ at 0.6 Å, CuAl at 1.1 Å, CuAl at 2.4 Å", "on_the_relaxed_bare_face": "each element's outermost atom lies at a depth of 0.0 Å for Cu and 0.4 Å for Al", "note": "The lattice lengths are the unstrained crystal's, and the bare levels the strained film's.", "bare_work_function_eV": 4.25}, "fit": "3 cells of CuAl₂(211) on 8 of LaZn(100), with [11-3] along [012], in 111.7 Å² and 154 atoms; the film is strained by +2.5% and −1.2% in the plane and −0.5% along its normal", "values": {"work_of_separation_J_per_m2": 2.48, "shortest_distance_across_A": 2.43, "contact_potential_eV": 0.19}, "standard_errors": {"work_of_separation_J_per_m2": 0.07, "contact_potential_eV": 0.57, "shortest_distance_across_A": 0.27}, "definitions": {"work_of_separation_J_per_m2": "The energy to part the interface into two relaxed slabs, with the film still strained.", "shortest_distance_across_A": "The shortest distance between an atom of the substrate and one of the film.", "contact_potential_eV": "The film's work function less the substrate's, on the bare faces that join.", "standard_errors": "Rough allowances for tied endings, a field in a slab, charge in r²SCAN's bands or a semimetal's gap on the k-mesh. They aren't statistical, and leave out the method's own error."}, "search": ["the learned potential PET-MAD, with D3's dispersion, relaxed 32 placings of 2 pairs of endings, and has a work of separation of 2.61 J/m² for this one", "LaZn ends, before relaxing and in one cell of its face, in Zn, La at 1.9 Å", "CuAl₂ ends, before relaxing and in one cell of its face, in CuAl, Al₂ at 0.6 Å, CuAl at 1.1 Å, CuAl at 2.4 Å"], "other_endings": ["in the same DFT with LaZn ending in La, Zn at 1.9 Å, which ranks 0.20 J/m² behind: contact potential +1.32 eV and work of separation 2.34 J/m², with a bare work function of 2.93 eV for LaZn and Cu–La nearest across (its joined cell's furthest atom, of Al, moved 0.60 Å)", "another pair of endings ties with the first, in this ranking or in the potential's alone, so its values could have come first"], "bonding": "shortest distance across 2.43 Å (Cu–Zn, the film's atom first); contacts within 1.17 times their covalent radii and 0.7 Å of both atoms' shortest: Cu–Zn 9.8 per nm² at 2.43–2.80 Å, Al–Zn 17.0 per nm² at 2.48–2.83 Å, Al–La 3.6 per nm² at 3.21–3.36 Å", "structure": {"cell_A": [[3.736, 7.473, 0.0], [-11.209, 7.473, 0.0], [0.0, 0.0, 38.4]], "symbols": "La Zn La Zn La Zn La Zn La Zn La Zn La Zn La Zn La Zn La Zn La Zn La Zn La Zn La Zn La Zn La Zn La Zn La Zn La Zn La Zn La Zn La Zn La Zn La Zn La Zn La Zn La Zn La Zn La Zn La Zn La Zn La Zn Cu Al Al Al Al Cu Cu Al Al Al Al Cu Cu Al Al Al Al Cu Cu Al Al Al Al Cu Cu Al Al Al Al Cu Cu Al Al Al Al Cu Cu Al Al Al Al Cu Cu Al Al Al Al Cu Cu Al Al Al Al Cu Cu Al Al Al Al Cu Cu Al Al Al Al Cu Cu Al Al Al Al Cu Cu Al Al Al Al Cu Cu Al Al Al Al Cu Cu Al Al Al Al Cu", "substrate_atoms": 64, "positions_from_the_learned_potential_A": [[-7.47, 7.46, 7.14], [-5.6, 9.34, 8.76], [-7.47, 7.47, 10.72], [-5.6, 9.34, 12.51], [-7.47, 7.47, 14.38], [-5.42, 9.8, 16.48], [-7.38, 7.68, 17.49], [-5.65, 9.21, 19.73], [-7.47, 11.2, 7.14], [-5.6, 13.07, 8.76], [-7.47, 11.21, 10.72], [-5.6, 13.08, 12.51], [-7.47, 11.21, 14.38], [-5.49, 12.76, 16.41], [-7.59, 11.36, 18.57], [-9.05, 6.15, 19.61], [-3.74, 3.73, 7.14], [-1.87, 5.6, 8.76], [-3.74, 3.74, 10.72], [-1.87, 5.6, 12.51], [-3.74, 3.74, 14.38], [-1.92, 5.35, 16.09], [-3.44, 4.19, 18.43], [-1.11, 6.01, 19.8], [-3.74, 7.46, 7.14], [-1.87, 9.34, 8.76], [-3.74, 7.47, 10.72], [-1.87, 9.34, 12.51], [-3.74, 7.47, 14.38], [-1.88, 9.88, 16.44], [-3.5, 7.6, 18.19], [-1.16, 9.39, 19.65], [-3.74, 11.2, 7.14], [-5.6, 5.6, 8.76], [-3.74, 11.21, 10.72], [-5.6, 5.6, 12.51], [-3.74, 11.21, 14.38], [-5.55, 5.42, 16.33], [-3.6, 11.29, 18.61], [-5.84, 6.17, 19.62], [-7.47, 14.94, 7.14], [-9.34, 9.34, 8.76], [3.74, 7.47, 10.72], [-9.34, 9.34, 12.51], [0.0, 0.0, 14.38], [-9.41, 9.68, 16.31], [3.67, 7.37, 17.56], [-9.44, 8.73, 19.66], [-0.0, 3.73, 7.14], [1.87, 5.6, 8.76], [-0.0, 3.74, 10.72], [1.87, 5.6, 12.51], [-0.0, 3.74, 14.38], [1.71, 5.25, 16.41], [-0.05, 3.42, 18.6], [1.53, 6.11, 19.51], [-0.0, 7.46, 7.14], [-1.87, 1.86, 8.76], [-0.0, 7.47, 10.72], [-1.87, 1.87, 12.51], [-0.0, 7.47, 14.38], [-1.96, 2.11, 16.38], [-0.35, 7.45, 17.37], [1.4, 8.87, 19.22], [1.8, 8.22, 31.26], [0.65, 4.09, 30.88], [2.88, 6.12, 30.69], [-0.73, 8.71, 30.81], [-8.1, 10.49, 30.48], [0.4, 6.5, 30.28], [-7.09, 12.29, 29.0], [1.63, 8.18, 28.77], [0.35, 2.64, 28.47], [1.61, 5.2, 28.38], [-0.91, 7.16, 28.13], [-8.35, 10.55, 27.89], [-9.61, 8.86, 26.7], [-7.09, 12.25, 26.48], [1.59, 6.73, 26.19], [-7.13, 9.28, 26.11], [1.57, 3.79, 25.82], [-0.91, 7.15, 25.58], [-8.35, 12.98, 24.37], [-9.63, 8.95, 24.19], [-7.15, 10.78, 23.92], [0.37, 5.93, 23.85], [2.84, 7.86, 23.35], [1.62, 3.8, 23.29], [0.37, 2.2, 21.93], [-8.21, 12.95, 21.73], [0.47, 7.52, 21.54], [-8.31, 10.08, 21.51], [0.27, 4.69, 21.47], [3.01, 7.83, 20.76], [-3.18, 8.22, 31.26], [-4.33, 4.09, 30.88], [-2.1, 6.12, 30.69], [-5.72, 8.71, 30.81], [-1.87, 3.01, 30.48], [-4.59, 6.5, 30.28], [-0.86, 4.82, 29.0], [-3.35, 8.18, 28.77], [-0.89, 10.11, 28.47], [-3.38, 5.2, 28.38], [-5.9, 7.16, 28.13], [-2.12, 3.07, 27.89], [0.36, 8.86, 26.7], [-0.86, 4.78, 26.48], [-3.39, 6.73, 26.19], [-0.91, 1.81, 26.11], [-3.42, 3.75, 25.8], [-5.92, 7.13, 25.59], [-2.15, 5.43, 24.39], [0.43, 8.83, 24.17], [-0.9, 3.32, 23.86], [-4.66, 5.84, 23.83], [-2.21, 7.81, 23.53], [-3.43, 3.7, 23.27], [-0.92, 9.46, 22.16], [-2.53, 5.48, 21.85], [-4.65, 7.33, 21.59], [-2.08, 2.71, 21.36], [-4.98, 4.28, 21.24], [-2.22, 7.73, 21.04], [-8.16, 8.22, 31.26], [-5.57, 11.56, 30.88], [-7.09, 6.12, 30.69], [0.51, 1.24, 30.81], [-3.11, 10.49, 30.48], [-9.57, 6.5, 30.28], [-5.84, 4.82, 29.0], [-8.33, 8.18, 28.77], [-5.87, 10.11, 28.47], [-4.62, 12.67, 28.38], [-7.14, 14.64, 28.13], [-3.37, 10.55, 27.89], [-4.62, 8.86, 26.7], [-5.84, 4.78, 26.48], [-8.37, 6.73, 26.19], [-2.15, 9.28, 26.11], [-4.67, 11.21, 25.81], [-7.14, 14.65, 25.57], [-7.14, 5.43, 24.39], [-4.63, 8.8, 24.2], [-2.19, 10.77, 23.87], [-5.88, 13.23, 23.9], [-7.27, 7.76, 23.48], [-4.67, 11.14, 23.28], [-5.96, 9.38, 22.2], [-7.34, 5.45, 21.83], [-9.66, 7.43, 21.88], [-3.45, 9.82, 21.49], [-5.87, 11.61, 21.15], [-7.35, 7.76, 20.85]], "relaxed_positions_A": [[-7.47, 7.46, 7.14], [-5.6, 9.34, 8.76], [-7.47, 7.47, 10.72], [-5.6, 9.34, 12.51], [-7.47, 7.47, 14.38], [-5.45, 9.72, 16.41], [-7.39, 7.67, 17.64], [-5.65, 9.22, 19.93], [-7.47, 11.2, 7.14], [-5.6, 13.07, 8.76], [-7.47, 11.21, 10.72], [-5.6, 13.08, 12.51], [-7.47, 11.21, 14.38], [-5.51, 12.78, 16.36], [-7.54, 11.33, 18.55], [-8.85, 6.13, 19.79], [-3.74, 3.73, 7.14], [-1.87, 5.6, 8.76], [-3.74, 3.74, 10.72], [-1.87, 5.6, 12.51], [-3.74, 3.74, 14.38], [-1.87, 5.39, 16.13], [-3.57, 4.12, 18.34], [-1.24, 5.99, 19.84], [-3.74, 7.46, 7.14], [-1.87, 9.34, 8.76], [-3.74, 7.47, 10.72], [-1.87, 9.34, 12.51], [-3.74, 7.47, 14.38], [-1.92, 9.74, 16.37], [-3.62, 7.58, 18.23], [-1.18, 9.33, 19.78], [-3.74, 11.2, 7.14], [-5.6, 5.6, 8.76], [-3.74, 11.21, 10.72], [-5.6, 5.6, 12.51], [-3.74, 11.21, 14.38], [-5.63, 5.43, 16.26], [-3.64, 11.25, 18.54], [-5.93, 6.11, 19.78], [-7.47, 14.94, 7.14], [-9.34, 9.34, 8.76], [3.74, 7.47, 10.72], [-9.34, 9.34, 12.51], [0.0, 0.0, 14.38], [-9.41, 9.61, 16.27], [3.78, 7.32, 17.81], [-9.4, 8.78, 19.82], [-0.0, 3.73, 7.14], [1.87, 5.6, 8.76], [-0.0, 3.74, 10.72], [1.87, 5.6, 12.51], [0.0, 3.74, 14.38], [1.81, 5.3, 16.36], [-0.0, 3.48, 18.53], [1.53, 6.09, 19.67], [-0.0, 7.46, 7.14], [-1.87, 1.86, 8.76], [-0.0, 7.47, 10.72], [-1.87, 1.87, 12.51], [0.0, 7.47, 14.38], [-1.84, 2.07, 16.37], [-0.18, 7.47, 17.46], [1.45, 8.94, 19.31], [1.69, 8.17, 31.5], [0.55, 4.04, 31.13], [2.77, 6.07, 30.94], [-0.84, 8.66, 31.05], [-8.2, 10.44, 30.72], [0.29, 6.46, 30.52], [-7.19, 12.24, 29.24], [1.53, 8.13, 29.01], [0.25, 2.59, 28.71], [1.5, 5.15, 28.62], [-1.02, 7.12, 28.37], [-8.46, 10.5, 28.13], [-9.71, 8.81, 26.94], [-7.19, 12.2, 26.72], [1.49, 6.68, 26.43], [-7.24, 9.23, 26.35], [1.46, 3.74, 26.0], [-0.99, 7.09, 25.78], [-8.45, 12.95, 24.58], [-9.7, 8.89, 24.37], [-7.24, 10.76, 24.12], [0.3, 5.96, 23.95], [2.76, 7.83, 23.53], [1.53, 3.77, 23.46], [0.33, 2.18, 22.03], [-8.29, 12.96, 21.92], [0.34, 7.54, 21.55], [-8.33, 10.15, 21.62], [0.23, 4.66, 21.53], [2.87, 7.84, 20.97], [-3.29, 8.17, 31.5], [-4.43, 4.04, 31.13], [-2.21, 6.07, 30.94], [-5.82, 8.66, 31.05], [-1.97, 2.97, 30.72], [-4.69, 6.46, 30.52], [-0.96, 4.77, 29.24], [-3.46, 8.13, 29.01], [-1.0, 10.06, 28.71], [-3.48, 5.15, 28.62], [-6.0, 7.12, 28.37], [-2.23, 3.03, 28.13], [0.25, 8.81, 26.94], [-0.96, 4.73, 26.72], [-3.49, 6.68, 26.43], [-1.01, 1.76, 26.35], [-3.52, 3.7, 25.98], [-6.01, 7.09, 25.82], [-2.23, 5.41, 24.58], [0.33, 8.81, 24.36], [-0.98, 3.27, 23.98], [-4.74, 5.84, 23.99], [-2.32, 7.78, 23.7], [-3.5, 3.68, 23.41], [-1.04, 9.42, 22.34], [-2.55, 5.49, 22.02], [-4.76, 7.33, 21.73], [-2.14, 2.79, 21.41], [-4.95, 4.2, 21.27], [-2.37, 7.72, 21.16], [-8.27, 8.17, 31.5], [-5.68, 11.52, 31.13], [-7.19, 6.07, 30.94], [0.41, 1.19, 31.05], [-3.22, 10.44, 30.72], [-9.67, 6.46, 30.52], [-5.95, 4.77, 29.24], [-8.44, 8.13, 29.01], [-5.98, 10.06, 28.71], [-4.73, 12.63, 28.62], [-7.25, 14.59, 28.37], [-3.47, 10.5, 28.13], [-4.73, 8.81, 26.94], [-5.95, 4.73, 26.72], [-8.48, 6.68, 26.43], [-2.26, 9.23, 26.35], [-4.77, 11.17, 26.01], [-7.24, 14.61, 25.79], [-7.22, 5.4, 24.59], [-4.72, 8.79, 24.43], [-2.26, 10.74, 24.06], [-5.98, 13.28, 24.05], [-7.32, 7.74, 23.67], [-4.74, 11.15, 23.47], [-6.02, 9.41, 22.4], [-7.29, 5.42, 22.03], [-9.76, 7.36, 21.92], [-3.52, 9.87, 21.61], [-5.92, 11.67, 21.3], [-7.36, 7.77, 21.08]], "largest_force_eV_per_A": 0.055}, "run_times": ["structure search with the learned potential PET-MAD and D3 (154 atoms): 301 s on 16 vCPUs (AMD EPYC).", "r²SCAN+rVV10 relaxation of a slab in our DFT code (154 atoms): 3,655 s on 16 vCPUs (AMD EPYC).", "r²SCAN+rVV10 relaxation of a slab in our DFT code, 3 runs (64 to 154 atoms): 384 to 2,494 s each on 16 vCPUs (AMD EPYC, Intel Xeon).", "r²SCAN+rVV10 single point of a slab in our DFT code (154 atoms): 1,395 s on 60 vCPUs (Intel Xeon).", "r²SCAN+rVV10 single point of a slab in our DFT code, 2 runs (64 atoms): 594 to 826 s each on 16 vCPUs (Intel Xeon).", "r²SCAN+rVV10 relaxation of a slab in our DFT code, 2 runs (90 to 154 atoms): 150 to 822 s each on 16 vCPUs (AMD EPYC, Intel Xeon).", "r²SCAN+rVV10 single point of a slab in our DFT code, 2 runs (90 to 154 atoms): 116 to 825 s each on 16 vCPUs (Intel Xeon).", "a step, with no result as it stopped with an error, 2 runs: 499 to 541 s each on 16 vCPUs (AMD EPYC)."]}